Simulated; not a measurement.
{"formula": "Mn3B", "space_group": "Cmcm", "property": "electric field gradients and quadrupole couplings", "method": {"name": "r²SCAN", "program": "dft", "known_error": "In our tests on 74 crystals, none a known magnet or with a U, 83 quadrupole couplings lay typically 10% from the measured ones, but small ones can be far off, and in four salts with nearly degenerate d orbitals Fe's Mössbauer splittings were mostly 1.6 to 3 times too large."}, "notes": ["The gradients are for atoms at rest. Vzz is the tensor's principal value of largest size. A coupling is the size of eQVzz/h, for the isotope's tabulated quadrupole moment Q (Stone, IAEA, INDC(NDS)-0833, 2021). A site's number counts its element's sites in the structure's order.", "The gradients are those of the magnetic state, whose order, uneven filling of the orbitals or slight distortion can give a site a gradient or an asymmetry that the structure's symmetry forbids. Where it makes a site's atoms differ, the largest is given. An NQR line leaves out the hyperfine field of that order, which would split it.", "The remaining notes are on the crystal's structure and ground state.", "r²SCAN can give a metal moments that are too large, or that the real one lacks, and can choose the wrong order."], "caution": "Some of these results are doubtful; see the notes after them.", "values": {"sites": {"Mn1": {"Vzz_1e21_V_per_m2": -2.01, "asymmetry": 0.62, "isotope": "55Mn", "quadrupole_coupling_size_MHz": 16.0, "highest_NQR_line_MHz": 4.52}, "Mn2": {"Vzz_1e21_V_per_m2": 2.17, "asymmetry": 0.96, "isotope": "55Mn", "quadrupole_coupling_size_MHz": 17.3, "highest_NQR_line_MHz": 4.61}, "B": {"Vzz_1e21_V_per_m2": -0.37, "asymmetry": 0.72, "Vzz_axis": "along a", "isotope": "11B", "quadrupole_coupling_size_MHz": 0.365, "highest_NQR_line_MHz": 0.197}}}, "structure": {"cell": {"a": 2.998, "b": 8.318, "c": 6.904}, "sites": [["Mn", "4c", 0, 0.0691, 0.25], ["Mn", "8f", 0, 0.3597, 0.0588], ["B", "4c", 0, 0.7635, 0.25]], "relaxed_in": "r²SCAN", "starting_structure": "a calculated one from the Alexandria database"}, "ground_state": {"method": "r²SCAN", "program": "dft", "energy_above_hull_meV_per_atom": 18, "magnetic_order": "antiferromagnetic"}, "notes_on_the_results": {"notes": ["By Löwdin's projections, B's p orbital along the axis of Vzz holds 0.99 electrons, and the two across it 1.03 each on average. These counts move charge from anions to cations, so they compare only between sites with like neighbours, and to about 0.03 electron. In our tests an imbalance of under 0.2 electron followed the gradient poorly.", "At Mn1 and Mn2, a coarser mesh of k-points may change the gradient by up to a quarter, or by 0.04 × 10²¹ V/m² where it is small.", "Where the asymmetry is near 1, Vzz's sign and axis say little.", "The remaining notes are on the crystal's structure and ground state.", "In its magnetic order, a distortion shifts atoms by up to 0.08 Å, which is averaged out in the structure that is given."]}, "run_times": {"this_property": ["r²SCAN single point with electric field gradients, 2 runs (16 atoms, spin-polarised): 64 s (528 k-points) and 2.5 min (1,152 k-points) on 16 vCPUs (AMD EPYC).", "r²SCAN single point (16 atoms, 528 k-points, spin-polarised): 82 s on 16 vCPUs (AMD EPYC).", "Together these used 79 vCPU-minutes."]}}